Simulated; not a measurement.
{"formula": "HgTe", "space_group": "Fm-3m", "property": "orbital make-up of the electronic states", "method": {"name": "r²SCAN+rVV10, with Löwdin's projections of the states", "program": "our DFT code", "known_error": "In our tests on 61 crystals, our DFT code and VASP agreed within 0.05 eV on a centre and 1 point on a share nine times in ten, but another choice of orbitals often changes a share by 10 to 60% of itself, and typically moves a centre by 0.1 eV, or by 0.3 for an early metal's d and 0.7 for a metal's p."}, "notes": ["Our DFT code projects the states on free atoms' orbitals, made orthogonal by Löwdin's method, and our own script averages over energy, so counts and shares are approximate.", "A shell's centre is the mean energy of the middle 80% of its filled states, over all its element's atoms, and its marks are the means around their 10% and 90% points. Its count includes its share of the bonds, so a formally empty shell has one too.", "Energies are from the Fermi level, and states are counted down to −17 eV. A shell may have gaps between its marks, so its centre is a mean and needn't be a level. Weight in a distant band can pull a mark far out, and the centre too.", "Densities of states are of both spins, and are converged to about 5%, except beside narrow peaks and in dips. Those at the Fermi level are averaged over about 0.1 eV, so beside a steep edge they take in its tail.", "The rest of the states lies in shells that aren't named, such as most elements' outer s, or in no orbital, as between the atoms. Most metals' empty p shells aren't projected on, so their neighbours' counts and shares take in part of that weight.", "These states are calculated without spin–orbit coupling, which would split Hg 5d and Te 5p.", "The remaining notes are on the crystal's structure and ground state.", "A real form can lie above another if it is made at high pressure or temperature. DFT can also misrank two forms, as r²SCAN puts rutile above anatase, and hcp Co above bcc."], "caution": "The crystal's structure or ground state is in some doubt; see the notes after the results.", "structure": {"cell": {"a": 6.045}, "sites": [["Hg", "4a", 0, 0, 0], ["Te", "4b", 0.5, 0.5, 0.5]], "relaxed_in": "r²SCAN+rVV10", "starting_structure": "a calculated one from the Materials Project"}, "values": {"filled_shells": {"Hg 5d": {"electrons_per_atom": 9.9, "centre_eV": -7.04, "lower_mark_eV": -7.4, "upper_mark_eV": -6.4}, "Te 5s": {"electrons_per_atom": 2.0, "centre_eV": -11.27, "lower_mark_eV": -12.0, "upper_mark_eV": -6.9}, "Te 5p": {"electrons_per_atom": 4.7, "centre_eV": -2.58, "lower_mark_eV": -6.4, "upper_mark_eV": -0.5}}, "states_at_the_fermi_level_per_eV_per_atom": 0.6, "mean_states_per_eV_per_atom_in_ranges_from_the_fermi_level": {"−1.5 to 0 eV": 0.63, "−0.3 to 0 eV": 0.57, "0 to 0.3 eV": 0.51, "0 to 1.5 eV": 0.27}, "shares_at_the_fermi_level_percent": {"Te 5p": 80, "Hg 5d": 7, "Te 5s": 1, "the rest": 12}, "states_at_the_fermi_level_per_eV_per_atom_of_its_element": {"Hg 5d": 0.081, "Te 5s": 0.007, "Te 5p": 0.96}}, "ground_state": {"method": "r²SCAN+rVV10", "program": "our DFT code", "energy_above_hull_meV_per_atom": 94, "magnetic_order": "none"}, "notes_on_the_results": {"notes": ["Within 1.5 eV of the Fermi level the density of states, per eV and atom and averaged over about 0.1 eV, is highest (0.68) at −0.90 eV. Within 1.5 eV of the Fermi level it is lowest (0.16) at +0.45 eV.", "The remaining notes are on the crystal's structure and ground state.", "The crystal's relaxation moved far from the starting structure.", "The crystal's relaxation began in space group Cmcm with 4 atoms in the primitive cell, and ended within 0.03 Å of the higher symmetry of space group Fm-3m.", "The crystal lies 94 meV per atom above another structure of this formula, a measured one (COD 1537778) in space group F-43m."]}, "run_times": {"this_property": ["Our DFT code, r²SCAN+rVV10 single point with density of states (2 atoms, 10×10×10 k-mesh, 19×19×19 k-mesh for the density of states): 5 s on 4 vCPUs (AMD EPYC)."]}}